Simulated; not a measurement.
{"formula": "CaCeBr6", "space_group": "C2/m", "property": "band gap", "method": {"name": "HSE06, without phonons or spin–orbit coupling, but for the values that name the coupling", "program": "dft", "known_error": "In our three tests on gaps that end in an empty f level, HSE06 without spin–orbit coupling lay 0 to 1.1 eV above the measured optical gap."}, "notes": ["HSE06's band edges were sought on its k-mesh, at points where the ground state's bands lie at or near their edges, and where its own levels pointed to a narrower gap. So a place that symmetry doesn't fix is usually taken from those bands, and is only rough.", "Coordinates of k are in the reciprocal axes of the conventional cell.", "The remaining notes are on the crystal's structure and ground state.", "r²SCAN leaves the 4f electron of trivalent Ce at the Fermi level, which can make an insulator a metal. A partly filled 4f shell has several states in r²SCAN, and a calculation can end in one that is up to 0.1 eV per atom above the lowest."], "caution": "The crystal's structure or ground state is in some doubt; see the notes after the results.", "structure": {"cell": {"a": 7.032, "b": 11.627, "c": 7.006, "beta": 107.16}, "sites": [["Ca", "2a", 0, 0, 0], ["Ce", "2d", 0, 0.5, 0.5], ["Br", "4i", 0.2488, 0, 0.7386], ["Br", "8j", 0.2384, 0.3345, 0.7473]], "relaxed_in": "r²SCAN+rVV10", "starting_structure": "a calculated one from the Alexandria database"}, "values": {"band_gap_eV": 2.34, "gap_type": "indirect", "valence_top_at": "near k = (0.6, 0, −0.61)", "conduction_bottom_at": "zone-boundary point k = (0, 1, 0)", "least_direct_gap_eV": 2.38, "least_direct_gap_at": "near k = (0.6, 0, −0.61)", "band_gap_with_spin_orbit_eV": 2.24}, "ground_state": {"method": "r²SCAN+rVV10", "program": "dft", "energy_above_hull_meV_per_atom": 32, "band_gap_eV": 1.24, "magnetic_order": "none"}, "notes_on_the_results": {"notes": ["The gap with spin–orbit coupling is HSE06's, less the 0.10 eV that the coupling takes from the gap in r²SCAN on this structure.", "The remaining notes are on the crystal's structure and ground state.", "Its Ce comes out tetravalent, with no moment, which is doubtful in a compound without N, O, F or Cl: in our tests Ce was trivalent in all 30 such compounds that had a gap and a measured structure, though most of their formulas ask for that. So the real crystal, if it exists, may have moments on Ce, and then a narrower gap or none, whatever the method's usual error."]}, "run_times": {"this_property": ["HSE06 single point with band energies (8 atoms, 63 k-points, bands at 9 k-points): 1.9 min on 16 vCPUs (AMD EPYC).", "r²SCAN single point, 2 runs (8 atoms): 8 s (32 k-points) and 15 s (160 k-points) on 4 vCPUs (Intel Xeon).", "r²SCAN single point with band energies, 3 runs (8 atoms, 32 k-points): from 22 s (bands at 33 k-points) to 29 s (bands at 80 k-points) on 4 vCPUs (Intel Xeon), summing to 73 s.", "r²SCAN+SOC single point with band energies (8 atoms, 32 k-points, with a search for the band edges over many further k-points): 15 s on 16 vCPUs (Intel Xeon).", "Together these used 41 vCPU-minutes.", "Of these, the runs added for a study of the band edges with spin–orbit coupling (methods run: r²SCAN, r²SCAN+SOC) used 10 vCPU-minutes.", "A calculation may also rest on runs that weren't added for it."]}}